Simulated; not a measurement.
{"formula": "ScVO2(SeO3)2", "space_group": "P2_1/c", "property": "point defect", "of": {"defect": "F on O's site", "site": ["O", "4e", 0.4242, 0.0618, 0.1301]}, "method": {"name": "r²SCAN supercell at one k-point, searched from several starting structures in PBEsol, corrected for its size, and set against HSE06's band edges", "program": "VASP 6.6.1, with our DFT code for the band edges and the permittivity, and pydefect 0.10.1 for the correction"}, "notes": ["Only the nearest neighbours are listed, so longer bonds may be left out.", "The remaining notes are on the crystal's structure and ground state.", "A real form can lie above another if it is made at high pressure or temperature. DFT can also misrank two forms, as r²SCAN puts rutile above anatase, and hcp Co above bcc.", "In our tests on thirteen oxides of pentavalent V, the gap in r²SCAN was from 13% narrower than the measured one to 30% wider, and more often wider."], "caution": "Some of these results are doubtful; see the notes after them.", "structure": {"cell": {"a": 6.621, "b": 15.919, "c": 6.683, "beta": 92.87}, "sites": [["Sc", "4e", 0.0584, 0.1983, 0.3555], ["V", "4e", 0.3314, 0.0166, 0.3152], ["Se", "4e", 0.0417, 0.1049, 0.851], ["Se", "4e", 0.4338, 0.684, 0.9731], ["O", "4e", 0.0247, 0.1766, 0.0361], ["O", "4e", 0.07, 0.1818, 0.6776], ["O", "4e", 0.1205, 0.0688, 0.3676], ["O", "4e", 0.2088, 0.5809, 0.6926], ["O", "4e", 0.2511, 0.6836, 0.1374], ["O", "4e", 0.37, 0.2177, 0.3828], ["O", "4e", 0.4242, 0.0618, 0.1301], ["O", "4e", 0.4956, 0.5723, 0.9694]], "relaxed_in": "r²SCAN", "starting_structure": "a measured one from the Crystallography Open Database"}, "values": {"stable_charges": null, "transition_levels": null, "formation_energy_with_fermi_level_at_valence_band_top_eV": null, "formation_energy_with_fermi_level_in_mid_gap_eV": null}, "ground_state": {"method": "r²SCAN", "program": "our DFT code", "energy_above_hull_meV_per_atom": 7, "magnetic_order": "none"}, "notes_on_the_results": {"notes": ["Charges from +1 to −1 were calculated, in a supercell of 96 atoms whose images lie 9.2 Å apart. There, at one mean-value k-point, away from Γ, VASP relaxed eleven defect structures with PBEsol, and then, with r²SCAN, the best at each charge that the defect held. A relaxation stops, often at its first step in the second functional, once it is predicted to gain under 4 meV more in the first or 8 meV in the second, and that gain is counted. One that runs out of steps may have up to 50 meV left. The size correction (after Kumagai and Oba) uses a static permittivity of 7.0 to 10.4 by axis. Of three sites it is on the one that is lowest at a charge of +1, by 0.00 and 0.54 eV in PBEsol. Its other charges were started only there, and on another site its levels may differ. Of the eight sites that O has, only three were calculated.", "The band edges are HSE06's, by our DFT code, 4.0 eV apart. Aligned by the mean electrostatic potential, HSE06's valence-band top lies 0.57 eV below r²SCAN's, and its conduction-band bottom 0.64 eV above r²SCAN's, whose gap is 2.75 eV with the supercell's settings. Unless it is said below, a deep level stays put while those edges move, so its depth changes by that edge's shift.", "The defect's levels aren't settled, since at a charge of −1 a run didn't finish or didn't settle.", "The study goes on without counting those runs of the defect, so none of the numbers below is settled. As the Fermi level rises through the gap, the defect's charge goes from +1 to 0. (+1/0) lies 1.89 eV above the valence-band top and 2.07 eV below the conduction-band bottom. A missing state could only deepen the donor level.", "At a charge of +1, it has 1 V at 1.73 Å, where O had 1 V at 1.58 Å. At a charge of 0, with one unpaired electron and 83% of the atoms' spin on one V, it has 1 V at 1.78 Å, where O had 1 V at 1.58 Å.", "Formation energy, not settled: 0.65 eV with the Fermi level in mid-gap (−1.24 eV at the valence-band top and 0.65 eV at the conduction-band bottom), under the conditions of growth that favour the defect most, with chemical potentials, counted from the elements at 0 K, of −2.90 eV for F and −1.12 eV for O, in equilibrium with elemental Se, solid ScV₃O₉ from Alexandria, solid V₂O₃(SeO₃)₂ from the Materials Project and solid Sc(SeO₃)F from the Materials Project. Where the energy is below zero, the defect would form until it had moved the Fermi level.", "At a charge of +1 the defect can capture an electron from the conduction-band bottom, which frees 2.07 eV. Its luminescence isn't settled, since its levels aren't, so these numbers are only for information. The atoms then move, by 2.3 amu^½ Å in mass-weighted distance, and give 0.89 eV to phonons, so the emission peaks at 1.18 eV. Of that relaxation, 0.21 eV is the correction for the cell's size, mostly for the ions' polarisation beyond it. The motion and its forces are only those within the cell. By the forces that set off that motion, the phonons' mean energy is 66 meV, and so the Huang–Rhys factor is 13. That makes the band 0.57 eV wide at half its height in the cold, and 0.62 eV at 300 K. The two states' parabolas cross 0.39 eV up, which is the classical barrier to capture without light. Any error in HSE06's gap passes into these energies.", "At a charge of −1 at least one starting structure didn't settle, or rearranged the whole cell, and is left out.", "The remaining notes are on the crystal's structure and ground state.", "The crystal lies 7 meV per atom above another structure of this formula, a measured one (COD 4336278) in space group P2_1/c too but with its atoms arranged differently."], "on_the_method": {"known_error": "Twenty donors' levels were 0.15 eV from measured ones on average, but the seven deeper than 0.1 eV were 0.4 off and the worst 1.4; formation energies were 0.5 eV off for Schottky and Frenkel pairs, nearly all in halides, and a like calculation of neutral oxygen vacancies was 0.8 eV off."}}, "run_times": {"this_property": ["Our DFT code, r²SCAN single point (48 atoms, 16 k-points): 14 s on 16 vCPUs (AMD EPYC).", "Our DFT code, HSE06 single point with band energies (48 atoms, 16 k-points, bands at 1 k-point): 7.8 min on 32 vCPUs (AMD EPYC).", "Our DFT code, r²SCAN single point with band energies (48 atoms, 30 k-points, bands at 4 k-points): 20 s on 16 vCPUs (AMD EPYC).", "Our DFT code, r²SCAN DFPT Γ-point phonons, permittivity and Born charges with their ground state (48 atoms, 24 k-points, further k-points of its own for the field's response): 5.2 min on 16 vCPUs (AMD EPYC).", "pydefect, finite-size charge corrections, 11 runs: 3 to 4 s each on 4 vCPUs, summing to 34 s.", "Its runs, timed or not, include those on the perfect crystal, and any on an element, but not those behind its hull of competing phases."]}}